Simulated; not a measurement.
{"formula": "Ti2AlC", "space_group": "P6_3/mmc", "property": "dilute substitutional solute", "of": {"solute": "Se"}, "method": {"name": "r²SCAN supercell, relaxed in a fixed cell and corrected for its strain", "program": "dft", "known_error": "In pure non-magnetic metals, plain r²SCAN missed 22 measured heats of solution by 0.13 eV on average and up to 0.5, 32 changes of volume by 0.6 Å³ and up to 3.8, with transition metals' the worst, and 18 bindings with a vacancy by 0.07 eV and up to 0.2, and all three heats at saturation were 0.3 to 0.7 eV too high; no compound was checked."}, "notes": ["One atom of Se took the place of one of Al or C or Ti in a supercell of 96 atoms that repeats every 10.6 Å, and the atoms were relaxed in the fixed cell. Each of three unlike sites was calculated."], "structure": {"cell": {"a": 3.055, "c": 13.717}, "sites": [["Ti", "4f", "1/3", "2/3", 0.5834], ["Al", "2c", "1/3", "2/3", 0.25], ["C", "2a", 0, 0, 0]], "relaxed_in": "r²SCAN", "starting_structure": "a calculated one from the Materials Project"}, "values": {"replaces": "Al", "heat_of_solution_from_its_element_eV": -1.77, "chemical_potential_of_the_replaced_atom_for_that_heat_from_its_element_eV": -0.83, "heat_of_solution_at_saturation_eV": 0.77, "change_of_volume_Å3_per_solute_atom": -3.3, "strongest_binding_with_a_neighbouring_vacancy_that_is_not_rare_at_that_chemical_potential_eV": -0.05, "that_vacancy_is_of": "C"}, "ground_state": {"method": "r²SCAN", "program": "dft", "energy_above_hull_meV_per_atom": 0, "magnetic_order": "none"}, "notes_on_the_results": {"notes": ["Its heat of solution on Al is −1.77 eV, counted from trigonal Se (space group P3_121), so dissolving it gives off heat. That is for the growth of the host that favours the solute most, with a chemical potential, counted from the element at 0 K, of −0.83 eV for Al, in equilibrium with solid Ti₃C₂ from Alexandria and solid Ti₃AlC from the Materials Project. The heat would be 0.00 eV on C and 3.59 eV on Ti, in the growth that favours each. So those differences needn't be site preferences. The Se prefers the site of Al to that of C by 1.87 eV where the host is grown poorest in Al, the site of Al to that of C by 1.67 eV where it is poorest in C, and the site of Al to that of C by 1.97 eV where it is poorest in Ti. At saturation the heat on Al is 0.77 eV, with chemical potentials, counted from the elements at 0 K, of −2.09 eV for Se and −0.38 eV for Al, in equilibrium with solid Ti₂CSe (structure by analogy). That heat depends on how stable solid Ti₂CSe really is, for which only a predicted structure was used. The higher the heat at saturation, the less dissolves.", "With the Se on Al, relaxing moves the nearest atoms: 6 Ti by 0.04 Å inwards; 6 Al by 0.20 Å outwards. The Se stays on the site, and as nearest neighbours has 6 Ti at 2.84 Å and 6 Al at 3.26 Å. By the cell's stress and the host's bulk modulus, each atom of Se would shrink the crystal by 3.3 Å³, or 24% of a mean atom's volume. This state has no moments, and no run started with one on the solute.", "On C the Se would change the volume by +12.1 Å³, and has 6 Ti at 2.33 Å. On Ti it would change the volume by +4.6 Å³, ends 1.18 Å off the site, and has 3 Al at 2.53 Å.", "Its binding energy with a vacancy of C at 3.86 Å is −0.05 eV, so they repel. There the Se, which is on Al, moves 0.02 Å away from the empty site. With other neighbours it is 0.52 eV for Ti at 2.89 Å and 0.38 eV for Al at 3.06 Å. Each is counted from the solute and the vacancy in cells of their own, with every cell corrected for its strain. A lone vacancy takes 1.30 eV on C, 2.21 eV on Al and 5.34 eV on Ti, in the growth for which the heat of solution is given. The vacancies' order may differ at other chemical potentials. No other form of a vacancy was sought, such as one in which another element's atom has moved in or two neighbours have bonded, and that can be much cheaper. A kind that takes over 0.3 eV more than the cheapest is rare, and its binding doesn't count.", "No site between the atoms was calculated. Each cell without a vacancy was relaxed again after the Se had been pushed 0.3 Å off its place, so that no symmetry could hold it. That gained no more than 0.02 eV. The cells with a vacancy kept their starting symmetry. A lower form may still have been missed. Zero-point motion and the entropy of vibrations are left out."]}, "run_times": {"this_property": ["Choice of a supercell: 2 s on 16 vCPUs (Intel Xeon).", "r²SCAN single point, 4 runs: from 13 s (8 atoms, 2,160 k-points) to 5.7 min (95 atoms, 18 k-points, spin-polarised) on 4 vCPUs, summing to 6.4 min.", "r²SCAN single point, 17 runs: from 54 s (96 atoms, 18 k-points, spin-polarised) to 28 min (95 atoms, 180 k-points) on 16 vCPUs, summing to 79 min.", "r²SCAN relaxation in a fixed cell, 21 runs (18 k-points): from 38 s (96 atoms, 4 steps) to 7.6 min (96 atoms, 5 steps) on 16 vCPUs, summing to 52 min.", "Together these used 35 vCPU-hours.", "Its runs, timed or not, include those on the perfect crystal, but not any shared ones behind its elements' energies and its competing phases."]}}